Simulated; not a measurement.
{"formula": "BaCuGa", "space_group": "P-1", "property": "electric field gradients and quadrupole couplings", "method": {"name": "r²SCAN+rVV10", "program": "dft", "known_error": "In our tests on 74 crystals, none a known magnet or with a U, 83 quadrupole couplings lay typically 10% from the measured ones, but small ones can be far off, and in four salts with nearly degenerate d orbitals Fe's Mössbauer splittings were mostly 1.6 to 3 times too large."}, "notes": ["The gradients are for atoms at rest. Vzz is the tensor's principal value of largest size. A coupling is the size of eQVzz/h, for the isotope's tabulated quadrupole moment Q (Stone, IAEA, INDC(NDS)-0833, 2021).", "The gradients are those of the magnetic state, whose order, uneven filling of the orbitals or slight distortion can give a site a gradient or an asymmetry that the structure's symmetry forbids. Where it makes a site's atoms differ, the largest is given. An NQR line leaves out the hyperfine field of that order, which would split it."], "caution": "Some of these results are doubtful; see the notes after them.", "values": {"sites": {"Ba": {"Vzz_1e21_V_per_m2": -4.61, "asymmetry": 0.83, "isotope": "137Ba", "quadrupole_coupling_size_MHz": 26.3, "highest_NQR_line_MHz": 14.6}, "Cu": {"Vzz_1e21_V_per_m2": -3.46, "asymmetry": 0.87, "Vzz_axis": "towards a neighbouring Cu", "isotope": "63Cu", "quadrupole_coupling_size_MHz": 18.4, "highest_NQR_line_MHz": 10.3}, "Ga": {"Vzz_1e21_V_per_m2": 4.09, "asymmetry": 0.71, "isotope": "69Ga", "quadrupole_coupling_size_MHz": 16.9, "highest_NQR_line_MHz": 9.16}}}, "structure": {"cell": {"a": 4.303, "b": 4.416, "c": 9.344, "alpha": 92.31, "beta": 92.51, "gamma": 97.43}, "sites": [["Ba", "2i", 0.2182, 0.2298, 0.2911], ["Cu", "2i", 0.2215, 0.8207, 1.0009], ["Ga", "2i", 0.2867, 0.317, 0.8952]], "relaxed_in": "r²SCAN+rVV10", "starting_structure": "a calculated one from the Alexandria database"}, "ground_state": {"method": "r²SCAN+rVV10", "program": "dft", "energy_above_hull_meV_per_atom": 61, "magnetic_order": "ferromagnetic", "kind_of_order_is_decided_in_this_method": false}, "notes_on_the_results": {"notes": ["By Löwdin's projections, Cu's d orbitals hold 9.70 electrons, and dxy + dx²−y² − (dxz + dyz)/2 − dz² is +0.03, with z along the axis of Vzz. These counts move charge from anions to cations, so they compare only between sites with like neighbours, and to about 0.03 electron. A positive imbalance makes Vzz more positive, but uneven p orbitals, which aren't counted, often outweigh it.", "At Ba and Ga, a coarser mesh of k-points may change the gradient by up to a quarter, or by 0.04 × 10²¹ V/m² where it is small.", "Where the asymmetry is near 1, Vzz's sign and axis say little.", "The remaining notes are on the crystal's structure and ground state.", "The crystal lies 61 meV per atom above another structure of this formula, one from Alexandria in space group P2_13.", "The magnetic order is undecided, since no order with opposed spins was tried. DFT often gives a metal weak moments that the real one lacks, so this one's may not be real."]}, "run_times": {"this_property": ["r²SCAN+rVV10 single point with electric field gradients, 2 runs (6 atoms, spin-polarised): 2.1 min (1,152 k-points) and 3.9 min (2,352 k-points) on 16 vCPUs (AMD EPYC).", "r²SCAN+rVV10 single point (6 atoms, 528 k-points, spin-polarised): 73 s on 16 vCPUs (AMD EPYC).", "Together these used 1.9 vCPU-hours."]}}